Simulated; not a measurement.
{"material": "P4/mmm TaRu(101) on Pm-3m ThRh₃(100)", "family": "joints between two conductors", "design": {"substrate": "ThRh3", "film": "TaRu", "fit": 1}, "method": "One abrupt interface between two stoichiometric slabs in vacuum, at 0 K, with the film strained to the substrate. Each crystal was relaxed beforehand in r²SCAN+rVV10 in VASP. The learned potential PET-MAD ranked its faces and endings, and with D3 chose the arrangement, and but for a ferromagnet set the film's thinning and inner displacements and each slab's far face, which DFT holds as they are. r²SCAN+rVV10 in our DFT code (PAW, 480 eV, dipole correction) relaxed up to 6 Å on each side of the interface, and the same atoms of each slab alone, for up to three pairs of endings. The values are those of the pair with the highest work of separation less what its two cuts cost in the potential.", "check_against_measurements": {"summary": "The works were compared with published values for 30 pairs. The 6 pairs of solid elements, whose values rest on estimated surface energies, were 0.27 J/m² off (root mean square), but the 24 of a metal on a carbide, nitride or boride, mostly measured as liquid drops and then raised by 28% (the median by which the solid metals' calculated surface energies exceed their liquids' measured surface tensions), were 1.3 J/m² too high on average, and their differences hardly beat predicting none (1.15 against 1.26 J/m²). The work functions of 41 faces, nearly all of elements, were 0.31 eV off, and 0.11 eV too low on average. Works between other compounds, and the distance, are unchecked. About a fifth of the library was added after this comparison: most of its magnets, ordered alloys and semimetals, every crystal of over 24 atoms, and those with Pr, Nd or a noble gas.", "properties": {"work of separation": {"bar": "missed, with an error in a change of 1.18 J/m², against a bar of 0.45 and 1.44 for predicting no change", "least_change_taken_as_resolved": "1.45 J/m²"}, "contact potential": {"bar": "missed, with an error in a change of 0.41 eV, against a bar of 0.30 and 0.82 for predicting no change", "least_change_taken_as_resolved": "0.45 eV"}}}, "warnings": ["Nothing tests whether the two crystals would react, or whether this interface could be grown. Other faces, endings or oxygen contents can give very different values."], "caution": "Some of these results are doubtful; see the notes after them.", "substrate": {"formula": "ThRh3", "space_group": "Pm-3m", "lattice_lengths_A": [4.095, 4.095, 4.095], "face": "(100)", "cells_in_the_ending": 1, "outer_planes_before_relaxing": "Rh₂, ThRh at 2.0 Å", "bare_work_function_eV": 4.93}, "film": {"formula": "TaRu", "space_group": "P4/mmm", "lattice_lengths_A": [3.042, 3.042, 3.378], "face": "(101)", "cells_in_the_ending": 1, "outer_planes_before_relaxing": "TaRu, TaRu at 2.3 Å", "bare_work_function_eV": 4.66}, "fit": "6 cells of TaRu(101) on 5 of ThRh₃(100), with [010] along [012], in 83.8 Å² and 132 atoms; the film is strained by +0.7% and +0.3% in the plane and −0.5% along its normal", "values": {"work_of_separation_J_per_m2": 5.07, "shortest_distance_across_A": 2.42, "contact_potential_eV": -0.27}, "standard_errors": {}, "definitions": {"work_of_separation_J_per_m2": "The energy to part the interface into two relaxed slabs, with the film still strained.", "shortest_distance_across_A": "The shortest distance between an atom of the substrate and one of the film.", "contact_potential_eV": "The film's work function less the substrate's, on the bare faces that join."}, "search": ["the learned potential PET-MAD, with D3's dispersion, relaxed 32 placings of 2 pairs of endings, and has a work of separation of 5.72 J/m² for this one", "ThRh₃ ends, before relaxing and in one cell of its face, in Rh₂, ThRh at 2.0 Å", "TaRu ends, before relaxing and in one cell of its face, in TaRu, TaRu at 2.3 Å"], "other_endings": [], "bonding": "shortest distance across 2.42 Å (Ta–Rh, the film's atom first); contacts within 1.17 times their covalent radii and 0.7 Å of both atoms' shortest: Ta–Rh 22.7 per nm² at 2.42–2.98 Å, Ru–Rh 15.5 per nm² at 2.55–3.04 Å", "structure": {"cell_A": [[4.095, 8.19, 0.0], [-8.19, 4.095, 0.0], [0.0, 0.0, 38.4]], "symbols": "Th Rh Rh Rh Th Rh Rh Rh Th Rh Rh Rh Th Rh Rh Rh Th Rh Rh Rh Th Rh Rh Rh Th Rh Rh Rh Th Rh Rh Rh Th Rh Rh Rh Th Rh Rh Rh Th Rh Rh Rh Th Rh Rh Rh Th Rh Rh Rh Th Rh Rh Rh Th Rh Rh Rh Ta Ru Ta Ru Ta Ru Ta Ru Ta Ru Ta Ru Ta Ru Ta Ru Ta Ru Ta Ru Ta Ru Ta Ru Ta Ru Ta Ru Ta Ru Ta Ru Ta Ru Ta Ru Ta Ru Ta Ru Ta Ru Ta Ru Ta Ru Ta Ru Ta Ru Ta Ru Ta Ru Ta Ru Ta Ru Ta Ru Ta Ru Ta Ru Ta Ru Ta Ru Ta Ru Ta Ru", "substrate_atoms": 60, "positions_from_the_learned_potential_A": [[-4.09, 4.09, 7.37], [-2.04, 6.14, 7.55], [-4.09, 6.14, 9.41], [-2.05, 4.09, 9.41], [-4.1, 4.1, 11.46], [-2.05, 6.14, 11.48], [-4.09, 6.14, 13.49], [-2.07, 4.11, 13.51], [-4.12, 4.15, 15.61], [-2.08, 6.19, 15.59], [-3.89, 6.71, 17.81], [-2.27, 4.25, 17.71], [-4.09, 8.19, 7.37], [-2.04, 10.23, 7.55], [-4.09, 10.24, 9.41], [-2.05, 8.19, 9.41], [-4.1, 8.19, 11.46], [-2.05, 10.24, 11.48], [-4.08, 10.26, 13.54], [-2.02, 8.2, 13.51], [-4.07, 8.21, 15.42], [-1.95, 10.32, 15.77], [-4.02, 9.89, 17.69], [-1.7, 8.28, 17.69], [-8.19, 4.09, 7.37], [-6.14, 6.14, 7.55], [0.0, 2.05, 9.41], [-6.14, 4.09, 9.41], [4.09, 8.19, 11.46], [-6.14, 6.14, 11.48], [0.0, 2.02, 13.5], [-6.14, 4.07, 13.56], [-4.08, 12.24, 15.6], [-6.14, 6.19, 15.39], [-0.58, 1.95, 17.73], [-6.19, 5.09, 17.73], [0.0, 4.09, 7.37], [2.05, 6.14, 7.55], [0.0, 6.14, 9.41], [-6.14, 8.19, 9.41], [-0.0, 4.1, 11.46], [2.05, 6.14, 11.48], [-0.01, 6.14, 13.51], [2.03, 4.11, 13.45], [-0.08, 4.05, 15.5], [2.02, 6.04, 15.56], [-0.16, 5.94, 17.68], [1.69, 3.9, 17.57], [0.0, 8.19, 7.37], [-2.04, 2.04, 7.55], [-4.09, 2.05, 9.41], [2.05, 8.19, 9.41], [-0.0, 8.19, 11.46], [-2.05, 2.05, 11.48], [-4.12, 2.07, 13.53], [2.07, 8.17, 13.53], [0.07, 8.16, 15.49], [-2.07, 2.05, 15.44], [-3.46, 1.79, 17.77], [2.14, 7.55, 17.84], [-5.15, 9.44, 31.03], [0.32, 4.99, 30.83], [0.99, 6.36, 28.8], [-5.82, 8.06, 28.78], [-5.19, 9.45, 26.52], [0.27, 5.02, 26.52], [0.91, 6.39, 24.29], [-5.91, 8.1, 24.29], [-5.22, 9.49, 22.03], [0.22, 5.05, 22.01], [0.97, 6.48, 19.76], [-5.83, 8.07, 20.03], [-1.05, 7.39, 31.03], [-3.78, 7.04, 30.83], [-3.1, 8.41, 28.8], [-1.73, 6.01, 28.78], [-1.1, 7.41, 26.52], [-3.83, 7.06, 26.52], [-3.18, 8.44, 24.29], [-1.82, 6.05, 24.27], [-1.16, 7.41, 22.02], [-3.87, 7.05, 22.06], [-3.22, 8.48, 19.71], [-1.9, 6.11, 19.87], [-6.51, 6.71, 31.03], [-1.05, 2.26, 30.83], [-0.37, 3.63, 28.8], [-7.19, 5.33, 28.78], [-6.56, 6.72, 26.52], [-1.1, 2.29, 26.52], [-0.45, 3.69, 24.29], [-7.27, 5.38, 24.3], [-6.63, 6.76, 22.02], [-1.15, 2.34, 22.09], [-0.4, 3.79, 19.42], [-7.36, 5.42, 20.05], [-2.42, 4.66, 31.03], [-5.14, 4.31, 30.83], [-4.47, 5.68, 28.8], [-3.09, 3.28, 28.78], [-2.46, 4.68, 26.52], [-5.19, 4.33, 26.52], [-4.54, 5.71, 24.29], [-3.18, 3.33, 24.28], [-2.49, 4.68, 21.97], [-5.27, 4.34, 22.12], [-4.67, 5.5, 19.75], [-3.34, 3.33, 20.02], [-7.88, 3.98, 31.03], [1.68, 7.72, 30.83], [-1.74, 0.9, 28.8], [-4.46, 10.79, 28.78], [-7.92, 3.99, 26.52], [1.63, 7.75, 26.52], [-1.81, 0.95, 24.31], [-4.55, 10.83, 24.3], [-7.95, 4.02, 22.03], [1.59, 7.81, 22.11], [-1.87, 1.06, 19.73], [-4.55, 10.89, 20.05], [-3.78, 1.93, 31.03], [-2.41, 9.77, 30.83], [-5.83, 2.95, 28.8], [-0.36, 8.74, 28.78], [-3.83, 1.95, 26.52], [-2.46, 9.79, 26.52], [-5.92, 2.97, 24.32], [-0.45, 8.78, 24.29], [-3.92, 1.98, 22.07], [-2.52, 9.79, 22.08], [-1.71, 10.95, 18.55], [-0.48, 8.8, 20.04]], "relaxed_positions_A": [[-4.09, 4.09, 7.37], [-2.04, 6.14, 7.55], [-4.09, 6.14, 9.41], [-2.05, 4.09, 9.41], [-4.1, 4.1, 11.46], [-2.05, 6.14, 11.48], [-4.09, 6.14, 13.5], [-2.08, 4.11, 13.52], [-4.14, 4.14, 15.64], [-2.06, 6.17, 15.57], [-3.89, 6.56, 17.78], [-2.23, 4.22, 17.67], [-4.09, 8.19, 7.37], [-2.04, 10.23, 7.55], [-4.09, 10.24, 9.41], [-2.05, 8.19, 9.41], [-4.1, 8.19, 11.46], [-2.05, 10.24, 11.48], [-4.07, 10.26, 13.53], [-2.03, 8.2, 13.48], [-4.04, 8.21, 15.46], [-1.98, 10.26, 15.71], [-4.05, 10.0, 17.67], [-1.77, 8.23, 17.67], [-8.19, 4.09, 7.37], [-6.14, 6.14, 7.55], [0.0, 2.05, 9.41], [-6.14, 4.09, 9.41], [4.09, 8.19, 11.46], [-6.14, 6.14, 11.48], [0.0, 2.01, 13.51], [-6.14, 4.06, 13.58], [-4.08, 12.24, 15.63], [-6.12, 6.2, 15.39], [-0.61, 1.95, 17.77], [-6.23, 5.13, 17.75], [0.0, 4.09, 7.37], [2.05, 6.14, 7.55], [0.0, 6.14, 9.41], [-6.14, 8.19, 9.41], [-0.0, 4.1, 11.46], [2.05, 6.14, 11.48], [0.01, 6.14, 13.49], [2.05, 4.13, 13.46], [-0.06, 4.05, 15.51], [2.06, 6.07, 15.55], [-0.15, 5.93, 17.67], [1.78, 3.96, 17.52], [0.0, 8.19, 7.37], [-2.04, 2.04, 7.55], [-4.09, 2.05, 9.41], [2.05, 8.19, 9.41], [-0.0, 8.19, 11.46], [-2.05, 2.05, 11.48], [-4.13, 2.07, 13.53], [2.07, 8.18, 13.53], [0.05, 8.15, 15.5], [-2.08, 2.07, 15.44], [-3.48, 1.78, 17.74], [2.07, 7.54, 17.85], [-4.82, 9.28, 31.04], [0.65, 4.83, 30.84], [1.32, 6.2, 28.81], [-5.5, 7.91, 28.79], [-4.87, 9.3, 26.54], [0.59, 4.86, 26.54], [0.87, 6.42, 24.32], [-5.97, 8.14, 24.2], [-5.29, 9.52, 22.03], [0.14, 5.09, 22.0], [0.9, 6.49, 19.78], [-5.93, 8.11, 20.02], [-0.73, 7.24, 31.04], [-3.45, 6.88, 30.84], [-2.77, 8.25, 28.81], [-1.4, 5.86, 28.79], [-0.77, 7.25, 26.54], [-3.5, 6.91, 26.54], [-3.22, 8.47, 24.3], [-1.9, 6.09, 24.15], [-1.24, 7.46, 22.01], [-3.94, 7.1, 22.02], [-3.31, 8.5, 19.68], [-1.93, 6.13, 19.86], [-6.19, 6.55, 31.04], [-0.72, 2.1, 30.84], [-0.04, 3.47, 28.81], [-6.86, 5.18, 28.79], [-6.23, 6.57, 26.54], [-0.77, 2.13, 26.54], [-0.49, 3.71, 24.32], [-7.34, 5.41, 24.22], [-6.7, 6.79, 22.03], [-1.22, 2.38, 22.04], [-0.45, 3.79, 19.48], [-7.41, 5.45, 20.04], [-2.09, 4.51, 31.04], [-4.81, 4.15, 30.84], [-4.14, 5.52, 28.81], [-2.77, 3.13, 28.79], [-2.14, 4.52, 26.54], [-4.87, 4.18, 26.54], [-4.58, 5.72, 24.3], [-3.25, 3.37, 24.19], [-2.55, 4.71, 21.97], [-5.33, 4.37, 22.11], [-4.74, 5.53, 19.8], [-3.41, 3.37, 19.97], [-7.55, 3.82, 31.04], [2.01, 7.56, 30.84], [-1.41, 0.74, 28.81], [-4.13, 10.64, 28.79], [-7.6, 3.84, 26.54], [1.96, 7.59, 26.54], [-1.85, 0.97, 24.32], [-4.62, 10.88, 24.21], [-8.01, 4.05, 22.03], [1.51, 7.84, 22.07], [-1.92, 1.06, 19.76], [-4.63, 10.91, 20.03], [-3.46, 1.78, 31.04], [-2.08, 9.61, 30.84], [-5.5, 2.79, 28.81], [-0.04, 8.59, 28.79], [-3.5, 1.79, 26.54], [-2.14, 9.64, 26.54], [-5.96, 2.99, 24.34], [-0.53, 8.81, 24.19], [-3.99, 2.02, 22.05], [-2.6, 9.84, 22.06], [-1.72, 10.96, 18.5], [-0.55, 8.85, 20.01]], "largest_force_eV_per_A": 0.069}, "notes_on_the_results": {"warnings": ["The interface has rearranged, moving an atom of Ta in TaRu by 1.4 Å. The work includes that, and another search could end elsewhere."]}, "run_times": ["structure search with the learned potential PET-MAD and D3 (132 atoms): 317 s on 16 vCPUs (AMD EPYC).", "r²SCAN+rVV10 relaxation of a slab in our DFT code, 3 runs (60 to 132 atoms): 54 to 974 s each on 16 vCPUs (AMD EPYC, Intel Xeon).", "r²SCAN+rVV10 single point of a slab in our DFT code (132 atoms): 337 s on 60 vCPUs (AMD EPYC).", "r²SCAN+rVV10 single point of a slab in our DFT code, 2 runs (60 to 72 atoms): 75 to 108 s each on 16 vCPUs (AMD EPYC, Intel Xeon)."]}